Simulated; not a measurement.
{"formula": "NaGaCr4S8", "space_group": "F-43m", "property": "magnetic ground state among collinear orders", "method": {"name": "r²SCAN", "program": "dft", "known_error": "On insulators without a U in our tests, it told rightly whether a magnet has a net moment or is an antiferromagnet in 124 of 135, missed measured ordered moments by 0.4 μB on average, and gave an order to 9 of 22 that really have none. Its competing phases and elements may have used any of our builds. Put on one zero, their energies agreed within 0.13 meV per atom in nine of ten, but about one magnetic run in fifty ended in another state."}, "notes": ["The moments are spins alone, and a site's is that within a sphere whose radius is about 0.4 of its atom's shortest bond.", "A label such as S2 counts that element's sites, in the structure's order."], "caution": "Some of these results are doubtful; see the notes after them.", "structure": {"cell": {"a": 10.188}, "sites": [["Na", "4a", 0, 0, 0], ["Ga", "4c", 0.25, 0.25, 0.25], ["Cr", "16e", 0.6289, 0.6289, 0.6289], ["S", "16e", 0.3827, 0.3827, 0.3827], ["S", "16e", 0.8583, 0.8583, 0.8583]], "relaxed_in": "r²SCAN", "starting_structure": "a calculated one, made by putting other elements into a structure from the Materials Project or the Crystallography Open Database and relaxing it with the learned potential PET-OMat"}, "values": {"magnetic_order": "antiferromagnetic", "kind_of_order_is_decided_in_this_method": true, "net_moment_μB_per_formula_unit": 0.0, "site_moments_μB": {"Cr": [2.75, -2.75], "S2": [0.11, -0.11]}, "list_of_orders": [{"order": "the ground state's order (spins opposed in none of the Cr–Cr pairs at 3.48 Å and 2/3 at 3.73 Å)", "energy_meV_per_magnetic_atom": -2.4}, {"order": "parallel spins", "energy_meV_per_magnetic_atom": 0}, {"order": "spins opposed in half of the Cr–Cr pairs at 3.48 Å and none at 3.73 Å", "energy_meV_per_magnetic_atom": 32}, {"order": "spins opposed in half of the Cr–Cr pairs at 3.48 Å and half at 3.73 Å", "energy_meV_per_magnetic_atom": 40}]}, "ground_state": {"method": "r²SCAN", "program": "dft", "energy_above_hull_meV_per_atom": 25}, "notes_on_the_results": {"notes": ["By their coarse meshes of k-points, the list's energies can be several meV off.", "Spins are parallel out to 3.49 Å, and opposed in 2/3 of the Cr–Cr pairs at 3.71 Å. The spins form (100) layers 2.5 to 2.6 Å apart, two up and two down.", "This is the lowest state found from eight collinear starts. The list's distances and energies, per Cr, are from rougher runs with fewer k-points, on the structure relaxed from parallel spins. With the two compared states relaxed and with the full k-points, this state lies 3.1 meV per Cr below parallel spins. The list leaves out further states, from +42 up.", "Without a U, the gap in r²SCAN of a compound with moments on an open d shell can be several times too narrow."]}}